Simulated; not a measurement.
{"reaction": "Ru(CO)5 → Ru(CO)4 + CO", "what": "Loss of CO from pentacarbonylruthenium as a neutral molecule, in the gas", "ligands": {"CO": "carbonyl"}, "about": "Each species is calculated as one uncharged molecule in vacuum, in its lowest form found, whatever its form in a real solid, liquid or vapour. Molecules are chosen to fill series, and some have never been made.", "series": ["Loss of CO from M(CO)5 as a neutral molecule, in the gas", "Loss of L from Ru(CO)4L as a neutral molecule, in the gas", "Loss of CO from Ru(CO)4Z (Z neutral) as a neutral molecule, in the gas", "Loss of CO from Ru(CO)ₙ as a neutral molecule, in the gas"], "method": {"program": "The DFT code, in Gaussian basis sets, with all electrons and scalar relativity (X2C).", "structures": "Shapes, conformers and spins were searched with the learned potential OrbMol-v2. The lowest few of each spin were then relaxed in PBE0-D3(BJ), which also gave the harmonic vibrations. That used x2c-TZVPPall on C and H, and the energies' basis on other atoms.", "energies": "Single points on those structures, each with a search for lower electronic states, in x2c-TZVPPall (quadruple zeta from K on) with added diffuse functions, and with no counterpoise correction. Open shells are unrestricted, and so is a singlet where that lowers it. Each species has the spin that is lowest in ωB97M-V, which is the main method. ωB97M(2) is a double hybrid. Its second-order term can fail badly for a partly filled d shell, above all in the first row.", "CCSD(T)": "On restricted Hartree–Fock orbitals, in x2c-TZVPPall, plus MP2's change on going to x2c-QZVPPall with added diffuse functions. Hf to Hg instead have cc-pwCVTZ-PP and cc-pwCVQZ-PP, with core potentials. The valence is correlated, with any shells just under it, and the rest is frozen. It isn't extrapolated to a complete basis.", "thermal_terms": "An ideal gas at 1 bar, of rigid rotors with PBE0-D3(BJ)'s unscaled harmonic vibrations. The entropy of modes under about 100 cm⁻¹ is damped by Grimme's formula. Only one conformer counts, so entropies and free energies of floppy molecules are rough. All the methods share these terms, and the spin–orbit shift.", "charges_and_bond_orders": "Intrinsic charges and spin populations come from the DFT code's own form of intrinsic atomic orbitals, and bond orders are Wiberg–Mayer indices in similar orbitals.", "spin_orbit_coupling": "Its shift is that of self-consistent two-component PBE0, in a triple-zeta basis with spin–orbit core potentials on heavy atoms. A light degenerate radical has its first-order lowering instead, and a free F, Cl or Br atom has its hydride's shift plus that lowering (an atom's from the DFT code's built-in PBE atom)."}, "check_against_measurements": "On 25 measured binding enthalpies of neutral ligands (mostly CO on transition metals, and amines and ethers on group 13), ωB97M-V is off by a mean of 13 kJ/mol (12%), and misses the marks that were set beforehand. Its changes between like molecules are 52% off, and 23 of the 27 clear ones have the right sign. The other methods' mean errors are PBE0-D3(BJ) 14% (a miss), r²SCAN-D4 17% (a miss), ωB97M(2) 27% (a miss), CCSD(T) 9.9% on 18. CCSD(T)'s leaves out 2 cases with a free Cu atom or opposed spins, withheld by a rule made after this check showed that such values can be far off.", "check_of_the_search": "Of 139 random reactions that were searched again, with 2.5 times the effort and other random starts, 0 of 263 species and 2 of 32 saddles came out over 4 kJ/mol lower. The largest fall in a barrier was 41 kJ/mol (13%). The reaction enthalpies moved by a mean of 0.1 kJ/mol (0.04%). That leaves out 1 whose repeat hadn't ended.", "products_less_reactants": {"enthalpy_at_298_K_kJ_per_mol": {"ωB97M-V": 125.8, "PBE0-D3(BJ)": 140.5, "r²SCAN-D4": 145.1, "ωB97M(2)": 138.5, "CCSD(T)": 124.1}, "agreement": "The 5 values agree on its sign. They span 21 kJ/mol, or 17% of ωB97M-V's.", "its_parts_kJ_per_mol": {"ωB97M-V electronic energy": 132.1, "spin–orbit shift": 0.0, "PBE0-D3(BJ) zero-point energy": -8.9, "heating to 298 K": 2.6}, "PBE0-D3(BJ)_entropy_at_298_K_J_per_mol_K": 164, "ωB97M-V_Gibbs_energy_at_1_bar_kJ_per_mol": {"298 K": 77, "500 K": 43, "700 K": 9}, "D3(BJ)_dispersion's_part_of_PBE0's_value_kJ_per_mol": 9.6}, "the_broken_bond_in_PBE0-D3(BJ)": {"ligand": "CO", "distances_Å": {"Ru–C": 1.942}, "bond_order": 0.8, "relaxed_force_constant_N_per_m": 254, "ligand's_intrinsic_charge_e": -0.05, "ligand's_Bader_charge_e": -0.11, "electronic_energy_to_part_the_unrelaxed_fragments_kJ_per_mol": 231, "their_relaxation_afterwards_kJ_per_mol": {"the rest": -84, "the ligand": -1}}, "ceilings_on_the_rate": {"method": "A rough ceiling, as no path was searched: the equilibrium constant, times the rate at which the two products would rejoin if every collision of hard spheres 5 Å across did so, and at most kT/h. A barrier to rejoining, a change of spin or the need to line up makes the real rate lower, perhaps by powers of ten. It's the forward rate alone, in the high-pressure limit, so a small molecule at a reactor's pressure can be far slower, and a surface far faster. The rates aren't checked against measurements, and an error of 10 kJ/mol changes one 8-fold at 300 °C. The methods share their entropies, whose error can be tenfold too, and isn't in the spread.", "200 °C": {"log10_of_the_rate_per_s": {"ωB97M-V": 4.7, "PBE0-D3(BJ)": 3.0, "r²SCAN-D4": 2.5, "ωB97M(2)": 3.3, "CCSD(T)": 4.9}, "spread_across_methods_in_powers_of_ten": 2.3, "in_ωB97M-V": {"set_by": "the products' parting", "ΔH_kJ_per_mol": 125, "log10_of_the_prefactor_of_exp(−ΔH/RT)_per_s": 18.4}}, "300 °C": {"log10_of_the_rate_per_s": {"ωB97M-V": 7.1, "PBE0-D3(BJ)": 5.7, "r²SCAN-D4": 5.3, "ωB97M(2)": 5.9, "CCSD(T)": 7.2}, "spread_across_methods_in_powers_of_ten": 1.9, "in_ωB97M-V": {"set_by": "the products' parting", "ΔH_kJ_per_mol": 124, "log10_of_the_prefactor_of_exp(−ΔH/RT)_per_s": 18.3}}, "400 °C": {"log10_of_the_rate_per_s": {"ωB97M-V": 8.7, "PBE0-D3(BJ)": 7.6, "r²SCAN-D4": 7.2, "ωB97M(2)": 7.7, "CCSD(T)": 8.9}, "spread_across_methods_in_powers_of_ten": 1.6, "in_ωB97M-V": {"set_by": "the products' parting", "ΔH_kJ_per_mol": 123, "log10_of_the_prefactor_of_exp(−ΔH/RT)_per_s": 18.2}}}, "species": [{"species": "Ru(CO)5", "name": "pentacarbonylruthenium", "formula": "C5O5Ru", "spin": "singlet", "spins_tried": ["singlet", "triplet"], "starts_relaxed": {"by the learned potential": 22, "by DFT, until clearly higher": 5}, "in_PBE0-D3(BJ)": {"bonds_to_the_centre": [{"ligand": "CO", "count": 5, "distances_Å": {"Ru–C": 1.942}, "bond_order": 0.8, "relaxed_force_constant_N_per_m": 254, "ligand's_intrinsic_charge_e": -0.05}], "angles_degrees": {"C–Ru–C": [90, 120, 180]}, "centre's_charge_e": {"intrinsic": 0.52, "Bader": 0.72}, "dipole_moment_D": 0.0, "highest_filled_level_eV": -7.12, "orbital_gap_eV": 5.68, "zero_point_energy_kJ_per_mol": 108.5, "entropy_at_298_K_J_per_mol_K": 442, "strongest_harmonic_infrared_bands_[cm⁻¹,km/mol]": [[392, 95], [555, 120], [626, 236], [2103, 2660], [2139, 1468]], "atoms_Å": "Ru 0.000 0.000 0.000; C 0.644 0.199 -1.821; O 1.019 0.314 -2.883; C -1.832 0.080 -0.639; O -2.906 0.127 -1.013; C -0.644 -0.199 1.821; O -1.020 -0.315 2.883; C 0.909 -1.711 0.135; O 1.441 -2.713 0.213; C 0.924 1.632 0.505; O 1.465 2.588 0.801"}}, {"species": "Ru(CO)4", "name": "tetracarbonylruthenium", "formula": "C4O4Ru", "spin": "singlet", "spins_tried": ["singlet", "triplet"], "starts_relaxed": {"by the learned potential": 22, "by DFT, until clearly higher": 2}, "in_PBE0-D3(BJ)": {"bonds_to_the_centre": [{"ligand": "CO", "count": 2, "distances_Å": {"Ru–C": 1.939}, "bond_order": 0.83, "relaxed_force_constant_N_per_m": 220, "ligand's_intrinsic_charge_e": -0.02}, {"ligand": "CO", "count": 2, "distances_Å": {"Ru–C": 1.909}, "bond_order": 0.94, "relaxed_force_constant_N_per_m": 242, "ligand's_intrinsic_charge_e": -0.09}], "angles_degrees": {"C–Ru–C": [92, 141, 168]}, "centre's_charge_e": {"intrinsic": 0.21, "Bader": 0.61}, "dipole_moment_D": 0.98, "highest_filled_level_eV": -6.85, "orbital_gap_eV": 3.72, "zero_point_energy_kJ_per_mol": 86.2, "entropy_at_298_K_J_per_mol_K": 409, "strongest_harmonic_infrared_bands_[cm⁻¹,km/mol]": [[395, 57], [592, 73], [613, 57], [2081, 1860], [2114, 2172]], "atoms_Å": "Ru 0.000 0.000 0.000; C -1.089 0.712 1.438; O -1.777 1.059 2.270; C 1.419 -0.431 1.202; O 2.346 -0.505 1.862; C -0.561 1.379 -1.195; O -0.722 2.298 -1.850; C 0.827 -1.002 -1.440; O 1.247 -1.646 -2.273"}}, {"species": "CO", "name": "carbon monoxide", "formula": "CO", "smiles": "[C-]#[O+]", "spin": "singlet"}], "run_times": ["search over shapes, conformers and spins, with the learned potential OrbMol-v2, 3 runs (2 to 11 atoms): 11 to 84 s each on 4 vCPUs (AMD EPYC, Intel Xeon).", "PBE0-D3(BJ) relaxations and vibrations, in the DFT code (11 atoms): 662 s on 8 vCPUs (AMD EPYC).", "single points in four functionals, with PBE0's charges and bond orders, in the DFT code (11 atoms): 149 s on 8 vCPUs (AMD EPYC).", "PBE0-D3(BJ) relaxations and vibrations, in the DFT code, 2 runs (2 to 9 atoms): 6 to 430 s each on 4 vCPUs (AMD EPYC).", "single points in four functionals, with PBE0's charges and bond orders, in the DFT code, 3 runs (2 to 9 atoms): 9 to 379 s each on 4 vCPUs (AMD EPYC, Intel Xeon).", "PBE0-D3(BJ) relaxation along soft imaginary modes, and vibrations, in the DFT code (9 atoms): 1,158 s on 4 vCPUs (Intel Xeon).", "PBE0 single points without and with spin–orbit coupling, in the DFT code, 3 runs (2 to 11 atoms): 3 to 28 s each on 4 vCPUs (AMD EPYC, Intel Xeon).", "CCSD(T) in a triple-zeta basis, and MP2 in a quadruple-zeta one, in the DFT code, 2 runs (9 to 11 atoms): 117 to 442 s each on 16 vCPUs (AMD EPYC).", "CCSD(T) in a triple-zeta basis, and MP2 in a quadruple-zeta one, in the DFT code (2 atoms): 3 s on 4 vCPUs (AMD EPYC).", "PBE0-D3(BJ) single points of the two unrelaxed fragments, in the DFT code (9 atoms): 33 s on 4 vCPUs (AMD EPYC)."]}